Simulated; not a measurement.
{"formula": "C5H5O4Cl", "space_group": "P-1", "property": "electric field gradients and quadrupole couplings", "method": {"name": "r²SCAN+rVV10", "program": "dft", "known_error": "In our tests on 74 crystals, 83 quadrupole couplings of various elements lay typically 10% from the measured ones, and within 25% four times in five, though small ones can be far off."}, "notes": ["The gradients are for atoms at rest. Vzz is the tensor's principal value of largest size. A coupling is the size of eQVzz/h, for the isotope's tabulated quadrupole moment Q (Stone, IAEA, INDC(NDS)-0833, 2021). A site's number counts its element's sites in the structure's order.", "Our tests had no ²H. Where water or a CH₃, NH₃ or NH₄ group turns, a measured coupling is an average, and can be far smaller.", "The remaining notes are on the crystal's structure and ground state.", "In a crystal of molecules, the gap in r²SCAN+rVV10 was typically 35 to 45% narrower than by G₀W₀ in our tests."], "caution": "Some of these results are doubtful; see the notes after them.", "values": {"sites": {"C1": {"Vzz_1e21_V_per_m2": -3.82, "asymmetry": 0.23}, "C2": {"Vzz_1e21_V_per_m2": 1.68, "asymmetry": 0.78}, "C3": {"Vzz_1e21_V_per_m2": -1.33, "asymmetry": 0.93}, "C4": {"Vzz_1e21_V_per_m2": 3.48, "asymmetry": 0.83}, "C5": {"Vzz_1e21_V_per_m2": 4.03, "asymmetry": 0.63}, "H1": {"Vzz_1e21_V_per_m2": 2.67, "asymmetry": 0.03, "isotope": "2H", "quadrupole_coupling_size_MHz": 0.184, "highest_NQR_line_MHz": 0.14}, "H2": {"Vzz_1e21_V_per_m2": 2.79, "asymmetry": 0.09, "isotope": "2H", "quadrupole_coupling_size_MHz": 0.192, "highest_NQR_line_MHz": 0.149}, "H3": {"Vzz_1e21_V_per_m2": 2.74, "asymmetry": 0.05, "isotope": "2H", "quadrupole_coupling_size_MHz": 0.19, "highest_NQR_line_MHz": 0.145}, "H4": {"Vzz_1e21_V_per_m2": 2.38, "asymmetry": 0.15, "isotope": "2H", "quadrupole_coupling_size_MHz": 0.164, "highest_NQR_line_MHz": 0.13}, "H5": {"Vzz_1e21_V_per_m2": 2.29, "asymmetry": 0.16, "isotope": "2H", "quadrupole_coupling_size_MHz": 0.158, "highest_NQR_line_MHz": 0.125}, "O1": {"Vzz_1e21_V_per_m2": 12.3, "asymmetry": 0.22, "isotope": "17O", "quadrupole_coupling_size_MHz": 7.61, "highest_NQR_line_MHz": 2.26}, "O2": {"Vzz_1e21_V_per_m2": -12.9, "asymmetry": 0.41, "isotope": "17O", "quadrupole_coupling_size_MHz": 8.02, "highest_NQR_line_MHz": 2.33}, "O3": {"Vzz_1e21_V_per_m2": -13.2, "asymmetry": 0.4, "isotope": "17O", "quadrupole_coupling_size_MHz": 8.16, "highest_NQR_line_MHz": 2.38}, "O4": {"Vzz_1e21_V_per_m2": 12.4, "asymmetry": 0.11, "isotope": "17O", "quadrupole_coupling_size_MHz": 7.66, "highest_NQR_line_MHz": 2.29}, "Cl": {"Vzz_1e21_V_per_m2": 34.3, "asymmetry": 0.23, "Vzz_axis": "towards a neighbouring C", "isotope": "35Cl", "quadrupole_coupling_size_MHz": 67.7, "highest_NQR_line_MHz": 34.2}}}, "structure": {"cell": {"a": 6.695, "b": 6.772, "c": 7.283, "alpha": 88.75, "beta": 75.66, "gamma": 81.61}, "sites": [["C", "2i", 0.0271, 0.2259, 0.1779], ["C", "2i", 0.0271, 0.7358, 0.986], ["C", "2i", 0.1063, 0.7223, 0.6271], ["C", "2i", 0.2324, 0.6332, 0.9929], ["C", "2i", 0.2851, 0.8422, 0.5759], ["H", "2i", 0.0157, 0.7553, 0.5212], ["H", "2i", 0.0809, 0.2165, 0.8805], ["H", "2i", 0.1702, 0.5642, 0.6148], ["H", "2i", 0.3977, 0.5304, 0.1612], ["H", "2i", 0.4445, 0.1508, 0.5818], ["O", "2i", 0.2517, 0.5987, 0.1669], ["O", "2i", 0.2702, 0.0116, 0.6413], ["O", "2i", 0.3736, 0.5837, 0.8501], ["O", "2i", 0.4477, 0.7552, 0.4524], ["Cl", "2i", 0.2738, 0.1013, 0.1671]], "relaxed_in": "r²SCAN+rVV10", "starting_structure": "a measured one from the Crystallography Open Database"}, "ground_state": {"method": "r²SCAN+rVV10", "program": "dft", "energy_above_hull_meV_per_atom": 188, "magnetic_order": "none"}, "notes_on_the_results": {"notes": ["By Löwdin's projections, Cl's p orbital along the axis of Vzz holds 1.27 electrons, and the two across it 1.92 each on average. These counts move charge from anions to cations, so they compare only between sites with like neighbours, and to about 0.03 electron. In our tests such counts followed large changes of a gradient, but not always those of about 10%.", "Where the asymmetry is near 1, Vzz's sign and axis say little.", "The remaining notes are on the crystal's structure and ground state.", "Its volume ends 7% smaller than in the measured structure from which it began. The calculation leaves out thermal and zero-point expansion."]}, "run_times": {"this_property": ["r²SCAN+rVV10 single point with electric field gradients (30 atoms, 144 k-points): 12 s on 16 vCPUs (AMD EPYC).", "r²SCAN+rVV10 single point (30 atoms, 144 k-points): 25 s on 16 vCPUs (AMD EPYC).", "Together these used 9.9 vCPU-minutes."]}}